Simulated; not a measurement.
{"formula": "Cu2InAlS4", "space_group": "I-4", "property": "point defect", "of": {"defect": "In on Cu's site", "site": ["Cu", "2c", 0, 0.5, 0.25]}, "method": {"name": "r²SCAN supercell at one k-point, searched from several starting structures in PBEsol, corrected for its size, and set against HSE06's band edges", "program": "VASP 6.6.1, with our DFT code for the band edges and the permittivity, and pydefect 0.10.1 for the correction"}, "notes": ["Only the nearest neighbours are listed, so longer bonds may be left out.", "The remaining notes are on the crystal's structure and ground state.", "r²SCAN puts Cu's and Ag's filled d levels too high, so such a compound's gap is typically 0.6 to 1.1 eV too narrow, and can close."], "caution": "Some of these results are doubtful; see the notes after them.", "structure": {"cell": {"a": 5.406, "c": 10.805}, "sites": [["Cu", "2a", 0, 0, 0], ["Cu", "2c", 0, 0.5, 0.25], ["In", "2b", 0, 0, 0.5], ["Al", "2d", 0, 0.5, 0.75], ["S", "8g", 0.2319, 0.2399, 0.8674]], "relaxed_in": "r²SCAN", "starting_structure": "a calculated one from the Materials Project"}, "values": {"host_band_gap_eV": 2.06, "stable_charges": null, "transition_levels": [{"charges": "+2/+1", "above_valence_band_eV": null, "below_conduction_band_eV": null}, {"charges": "+1/0", "above_valence_band_eV": null, "below_conduction_band_eV": null}], "formation_energy_with_fermi_level_at_valence_band_top_eV": {"+2": -0.82, "+1": null, "0": 1.91, "-1": 4.23, "-2": 6.54}, "formation_energy_with_fermi_level_in_mid_gap_eV": null, "growth_for_these_energies": {"favours_the_defect": "most", "chemical_potentials_from_elements_at_0_K_eV": {"In": -0.25, "Cu": 0.0}, "in_equilibrium_with": ["solid CuInS₂ from the Materials Project", "solid InS from the Materials Project"]}, "opposite_growth": {"chemical_potentials_from_elements_at_0_K_eV": {"In": -1.86, "Cu": -0.59}, "in_equilibrium_with": ["solid CuInS₂ from the Materials Project", "solid Cu₂InS₃ from Alexandria"], "adds_to_formation_energy_eV": 1.02}, "unpaired_electrons": {"+2": 0, "+1": 1, "0": 0}}, "ground_state": {"method": "r²SCAN", "program": "our DFT code", "energy_above_hull_meV_per_atom": 5, "magnetic_order": "none"}, "notes_on_the_results": {"notes": ["Charges from +2 to −2 were calculated, in a supercell of 48 atoms whose images lie 10.1 Å apart. There, at one mean-value k-point, away from Γ, VASP relaxed 21 defect structures with PBEsol, and then, with r²SCAN, the best at each charge that the defect held. A relaxation stops, often at its first step in the second functional, once it is predicted to gain under 4 meV more in the first or 8 meV in the second, and that gain is counted. One that runs out of steps may have up to 50 meV left. The size correction (after Kumagai and Oba) uses a static permittivity of 9.2 to 9.7 by axis. Of two sites it is on the one that is lowest at a charge of +2, by 0.03 eV in PBEsol. Its other charges were started only there, and on another site its levels may differ.", "Aligned by the mean electrostatic potential, HSE06's valence-band top lies 0.77 eV below r²SCAN's, and its conduction-band bottom 0.10 eV above r²SCAN's, whose gap is 1.19 eV with the supercell's settings. Unless it is said below, a deep level stays put while those edges move, so its depth changes by that edge's shift.", "The charges' crossing (+2/0) lies 1.36 eV above the valence-band top. No negative state was found to be stable in the gap (though the crossing (0/−1) lies only 0.25 eV inside the conduction band).", "At a charge of +2, it has 4 S at 2.49 Å, where Cu had 4 S at 2.32 Å. At a charge of 0, it has 4 S at 2.65 to 3.00 Å and 1 In at 3.03 Å, where Cu had 4 S at 2.32 Å, and lies 0.6 Å off the site, and one S atom has moved 1.0 Å away from the defect's site. At a charge of +1 the defect has the localised electron. 37% of its orbital is on one In, with 45% in all on four S nearby. The In's 4 bonds to S, of 2.49 Å, lengthen by 0.15 Å.", "At a charge of −2 it or the atoms near it can rearrange, but the best such structure that was found misses being stable by 0.51 eV where it comes nearest: it has 4 S at 2.76 to 3.10 Å, 2 In at 2.91 to 3.31 Å, 1 Al at 3.19 Å and 1 Cu at 3.21 Å, where Cu had 4 S at 2.32 Å, and lies 0.9 Å off the site, and one S atom has moved 1.4 Å away from the defect's site.", "These energies put the crystal 5 meV per atom above its competing phases of other formulas, which is within the functional's error, so it is taken as level with them, which narrows the chemical potentials' range or fixes them.", "The following capture's numbers are only for information, and aren't settled, since the energy of one of its two charges isn't. At a charge of +1 the defect can capture a hole from the valence-band top, which frees 1.13 eV. The atoms then move, by 2.4 amu^½ Å in mass-weighted distance, and give 0.57 eV to phonons, so the emission peaks at 0.57 eV. Of that relaxation, 0.08 eV is the correction for the cell's size, mostly for the ions' polarisation beyond it. The motion and its forces are only those within the cell. By the forces that set off that motion, the phonons' mean energy is 32 meV, and so the Huang–Rhys factor is 18. That makes the band 0.32 eV wide at half its height in the cold, and 0.43 eV at 300 K. The two states' parabolas cross 0.14 eV up, which is the classical barrier to capture without light. Any error in HSE06's gap passes into these energies.", "At a charge of +1 the electron is loosely trapped. In our tests such ones came out up to 1.1 eV deeper than in HSE06, so that charge's energy and levels aren't settled. That charge may be the lowest in mid-gap, so the energy there isn't settled.", "These numbers aren't settled, and are only for information. The charges that came out stable are +2, +1 and 0. With the Fermi level at the valence-band top, the formation energy came out at 0.32 eV at a charge of +1. A localised carrier's energy is from an orbital of the distorted cell without it, and moves with its band edge from r²SCAN to HSE06. Counted from the valence-band top, the runs put the level (+2/+1) at 1.13 eV and the level (+1/0) at 1.59 eV. In mid-gap the formation energy came out at 1.25 eV.", "With the Fermi level less than 0.41 eV above the valence-band top its energy is below zero, so it would form until it had pushed the Fermi level back."], "on_the_method": {"known_error": "This sort of defect wasn't checked systematically, but donors' levels deeper than 0.1 eV were 0.4 eV from measured ones on average, and anion vacancies' 0.6 eV; formation energies were 0.5 eV off for Schottky and Frenkel pairs, nearly all in halides, and a like calculation of neutral oxygen vacancies was 0.8 eV off."}}, "run_times": {"this_property": ["Our DFT code, r²SCAN single point (8 atoms, 75 k-points): 6 s on 4 vCPUs (Intel Xeon 6975P-C).", "Our DFT code, HSE06 single point (8 atoms, 5×5×5 k-mesh): 42 s on 16 vCPUs (AMD EPYC).", "Our DFT code, r²SCAN single point with band energies (8 atoms, 128 k-points, bands at 4 k-points): 8 s on 4 vCPUs (AMD EPYC).", "Our DFT code, r²SCAN DFPT Γ-point phonons, permittivity and Born charges with their ground state (8 atoms, 128 k-points, further k-points of its own for the field's response): 32 s on 16 vCPUs (AMD EPYC 9R45).", "pydefect, finite-size charge corrections, 25 runs: 2 to 4 s each on 4 vCPUs (AMD EPYC), summing to 71 s.", "Its runs, timed or not, include those on the perfect crystal, and any on an element, but not those behind its hull of competing phases."]}}